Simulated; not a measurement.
{"formula": "RbNaCu2F8", "space_group": "I-4", "property": "spin–orbit splittings at the band edges", "method": {"name": "r²SCAN with spin–orbit coupling", "program": "dft", "known_error": "In our tests on 11 semiconductors with no atom heavier than tellurium, r²SCAN's split-off energies were typically 5% under the measured ones (in Carrier and Wei, arXiv:cond-mat/0403409), while its gaps are usually too narrow, and its spin splittings have had only one test against measurement (Sakano et al., arXiv:1205.3005)."}, "notes": ["The bands, and so the gap, were made self-consistent with spin–orbit coupling, with no atom moved.", "Coordinates of k are in the reciprocal axes of the conventional cell.", "The remaining notes are on the crystal's structure and ground state.", "In our tests on oxides and fluorides of Cu or Ag that is beyond divalent, the gap in r²SCAN was typically 45 to 65% narrower than HSE06's, which may itself be too wide."], "values": {"r²SCAN_gap_without_the_coupling_eV": 1.54, "r²SCAN_gap_with_the_coupling_eV": 1.51, "valence_top_at": "zone-boundary point k = (0, 0, 1)", "conduction_bottom_at": "zone-boundary point k = (0.5, 0.5, 0.5)", "valence_spin_splitting_meV": 0, "valence_spin_splitting_coefficient_α_eV_Å": "under 0.05", "conduction_spin_splitting_meV": 1}, "structure": {"cell": {"a": 5.8, "c": 9.651}, "sites": [["Rb", "2a", 0, 0, 0], ["Na", "2c", 0, 0.5, 0.25], ["Cu", "2b", 0, 0, 0.5], ["Cu", "2d", 0, 0.5, 0.75], ["F", "8g", 0.0055, 0.3001, 0.4873], ["F", "8g", 0.1674, 0.2465, 0.7544]], "relaxed_in": "r²SCAN", "starting_structure": "a calculated one from the Alexandria database"}, "ground_state": {"method": "r²SCAN", "program": "dft", "energy_above_hull_meV_per_atom": 79, "magnetic_order": "none"}, "notes_on_the_results": {"notes": ["Without the coupling, neither edge is a threefold level that lies clear of the other bands, so no split-off energy is given.", "Spins at the valence edge: the band's two branches lie within 1 meV of each other. Near the zone-boundary point k = (0, 0, 1) they have no splitting that is linear in k, or one with a coefficient under 0.05 eV Å. The fit gives about 0.019, which is too small to be resolved here.", "Spins at the conduction edge: the band's two branches lie within 1 meV of each other. The edge is a valley away from the k-points at which time reversal makes them meet, so it has no linear coefficient."]}, "run_times": {"this_property": ["r²SCAN+SOC single point with band energies (12 atoms, 4×4×4 k-mesh, with a search for the band edges over many further k-points): 25 s on 16 vCPUs (Intel Xeon)."]}}